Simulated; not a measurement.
{"formula": "Gd2GaGe", "space_group": "Amm2", "property": "optical response and colour of a metal", "method": {"name": "r²SCAN", "program": "dft", "known_error": "In our tests on 21 metals, its reflectance near 633 nm missed the measured one by 4 percentage points in the median, but by 19 to 28 in copper, TiN and AuAl₂, and in an earlier test by 38 in VN."}, "notes": ["The spectrum is that of independent particles, without local fields or spin–orbit coupling. The free electrons' damping isn't calculated, but taken as 0.1 eV. The transitions between bands are smeared by 0.1 eV, and their lifetimes, which would smooth peaks and dips, are left out.", "A reflectance is a flat surface's at normal incidence, and the colour is that of its mirror reflection in daylight. They and ε are means over polarisations. The film is free-standing and has that mean ε, and the sunlight is AM1.5G. The sphere is far smaller than the wavelength, and a value for a range is a mean over photon energy.", "These are the figures of the magnetic order that is given, and can change much with that order. The plasma energy and colour can be far off if the moments are false. r²SCAN misplaces the f levels of Gd, so the transitions from or to them are unreliable.", "The lowest plasmon is taken as the first energy at which ε₁ rises through zero with an ε₂ under 2, or under 5 if that zero is sharp. The strongest peak of energy loss can lie far higher. Over 8 eV ε₁ often grazes zero, so the plasmon can be many eV wide, and another zero could have counted. Its energy hasn't been tested against measurement.", "The remaining notes are on the crystal's structure and ground state.", "r²SCAN can choose the wrong magnetic order in a metal."], "caution": "The crystal's structure or ground state is in some doubt; see the notes after the results.", "structure": {"cell": {"a": 4.043, "b": 4.324, "c": 10.904}, "sites": [["Gd", "2a", 0, 0, 0], ["Gd", "2b", 0.5, 0, 0.2834], ["Ga", "2a", 0, 0, 0.7164], ["Ge", "2b", 0.5, 0, 0.5677]], "relaxed_in": "r²SCAN", "starting_structure": "a calculated one from the Open Quantum Materials Database"}, "values": {"unscreened_plasma_energy_of_free_electrons_eV": 3.25, "least_unscreened_plasma_energy_over_polarisations_eV": 2.4, "polarisation_of_plasmon_and_onset": "along a", "lowest_plasmon_eV": 13.99, "interband_onset_eV": null, "reflectance_percent": {"450 nm": 44, "550 nm": 45, "633 nm": 45, "650 nm": 45}, "permittivity_at_633_nm": {"ε1": 9.5, "ε2": 16}, "interband_ε2": {"0.5 eV": 8.9, "0.75 eV": 9.0, "1 eV": 12, "1.25 eV": 13, "1.5 eV": 13, "2 eV": 16, "3 eV": 15, "5 eV": 9.1}, "colour_CIELAB": {"L*": 73, "a*": 0, "b*": 0, "C*": 0}, "sunlight_absorbed_by_an_opaque_piece_percent": 55, "daylight_through_a_10_nm_film_percent": 27, "width_of_hyperbolic_range_eV": 0.01, "absorption_of_a_small_sphere_in_water_um2_per_um3": {"400 to 700 nm": 12, "700 to 1350 nm": 5.1}, "mean_interband_ε2_from_800_to_2500_nm": 11}, "ground_state": {"method": "r²SCAN", "program": "dft", "energy_above_hull_meV_per_atom": 0, "magnetic_order": "ferromagnetic", "kind_of_order_is_decided_in_this_method": false}, "notes_on_the_results": {"notes": ["The free electrons' plasma energy is 3.25 eV (4.4 along a, 2.6 along b and 2.4 along c). The plasmon is given for light polarised along a, where the crystal conducts best. That polarisation's ε₁ first rises through zero at 0.92 eV, but with an ε₂ of 8.5 that is too damped to count as a plasmon. The lowest zero that is sharp, or has little loss, is the plasmon at 13.99 eV.", "Up to 8 eV, the mean ε₂ of the transitions between bands has a local peak of 16 at 2.2 eV. For light polarised along a, the ε₂ of the transitions between bands is already over 1 at 0.3 eV, the lowest energy that is looked at, so no onset is given. A clear window, in which it stays under 1 just above the plasmon, is looked for only where the plasmon lies under 5 eV.", "At 633 nm, depending on the polarisation, it reflects 47% along a, 44% along b and 44% along c, a contrast of 4 points by the unrounded values.", "The absorption of a small sphere of it in water has no strong, clear peak between 0.5 and 5 eV, but rises to 54 μm² per μm³ by 5 eV. The sphere's plasmon needs ε₁ near −3.5 and a small ε₂.", "From 4.15 eV to 4.85 eV, ε₁ is negative for one polarisation and positive for another, and that is the widest of several such stretches. But to count as hyperbolic it has to be larger in size than ε₂ in both, and no such range is 0.05 eV wide. Within that stretch it comes nearest at 4.76 eV, where ε is −0.86 + 9.8i along a, 0.84 + 9.7i along b and −0.40 + 10i along c.", "The remaining notes are on the crystal's structure and ground state.", "The magnetic order is undecided, since the lowest states are too close to rank with confidence."]}, "run_times": {"this_property": ["r²SCAN single point with independent-particle optics (4 atoms, 2,160 k-points, 1,080-point k-mesh for the optics, 92 bands, k·p interpolation between the k-points, spin-polarised): 86 s on 16 vCPUs (Intel Xeon)."]}}